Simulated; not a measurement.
{"formula": "Sr2ZnSi2O7", "space_group": "P-42_1m", "property": "shifts of the vibrations at Γ with pressure", "method": {"name": "harmonic modes at Γ, from force constants by perturbation theory in r²SCAN, in cells with 2% less and more volume, with the shape and atoms relaxed", "program": "The DFT code, with our own scripts for the modes and their slopes", "known_error": "In our tests on 14 insulators without moments, half of 62 measured slopes, all under 10 cm⁻¹ per GPa, were met within 0.4, and nine in ten within 1.1."}, "notes": ["A Grüneisen parameter is −d ln ν/d ln V, and a slope is that times the frequency over the bulk modulus, both at zero pressure and 0 K.", "In our tests, two codes' Grüneisen parameters differed by up to 0.15 for lines above 170 cm⁻¹, and mostly by up to 0.4 for those from 90 to 150, and none under 90 was compared. For a line near 90 cm⁻¹ that pressure softens fast, they were −5.9 and −4.4.", "Polar modes are taken at their transverse frequencies.", "The remaining notes are on the crystal's structure and ground state.", "The gap in r²SCAN is typically 20 to 30% too narrow, by our tests."], "structure": {"cell": {"a": 8.002, "c": 5.169}, "sites": [["Sr", "4e", 0.1655, 0.6655, 0.4931], ["Zn", "2a", 0, 0, 0], ["Si", "4e", 0.3613, 0.8613, 0.0529], ["O", "2c", 0, 0.5, 0.8393], ["O", "4e", 0.3603, 0.8603, 0.7432], ["O", "8f", 0.0799, 0.1903, 0.8012]], "relaxed_in": "r²SCAN", "starting_structure": "a calculated one from the Materials Project"}, "values": {"highest_mode_slope_cm-1_per_GPa": 7.8, "highest_mode_gruneisen_parameter": 0.76, "least_gruneisen_parameter_of_modes_from_50_cm-1": 0.29, "modes": [{"frequency_cm-1": 74, "symmetry": "B1", "allowed_in": "Raman", "gruneisen_parameter": 1.9, "slope_cm-1_per_GPa": 1.5, "kinetic_energy_and_motion": "Sr 90%"}, {"frequency_cm-1": 85, "symmetry": "E", "allowed_in": "Raman and infrared", "gruneisen_parameter": 2.1, "slope_cm-1_per_GPa": 1.9, "kinetic_energy_and_motion": "Sr 48%, O 32%"}, {"frequency_cm-1": 103, "symmetry": "A2", "allowed_in": "neither Raman nor infrared", "gruneisen_parameter": 4.5, "slope_cm-1_per_GPa": 4.8, "kinetic_energy_and_motion": "Sr 75%, O 23%"}, {"frequency_cm-1": 115, "symmetry": "A1", "allowed_in": "Raman", "gruneisen_parameter": 2.5, "slope_cm-1_per_GPa": 2.9, "kinetic_energy_and_motion": "Sr 99%"}, {"frequency_cm-1": 122, "symmetry": "E", "allowed_in": "Raman and infrared", "gruneisen_parameter": 1.5, "slope_cm-1_per_GPa": 1.9, "kinetic_energy_and_motion": "Sr 68%, Zn 18%"}, {"frequency_cm-1": 129, "symmetry": "E", "allowed_in": "Raman and infrared", "gruneisen_parameter": 2.5, "slope_cm-1_per_GPa": 3.3, "kinetic_energy_and_motion": "Sr 59%, O 18%"}, {"frequency_cm-1": 129, "symmetry": "B1", "allowed_in": "Raman", "gruneisen_parameter": 0.3, "slope_cm-1_per_GPa": 0.4, "kinetic_energy_and_motion": "Zn 81%"}, {"frequency_cm-1": 143, "symmetry": "E", "allowed_in": "Raman and infrared", "gruneisen_parameter": 0.8, "slope_cm-1_per_GPa": 1.2, "kinetic_energy_and_motion": "Zn 34%, O 27%, Sr 26%"}, {"frequency_cm-1": 148, "symmetry": "B2", "allowed_in": "Raman and infrared", "gruneisen_parameter": 1.1, "slope_cm-1_per_GPa": 1.7, "kinetic_energy_and_motion": "Zn 48%, Sr 42%"}, {"frequency_cm-1": 154, "symmetry": "A1", "allowed_in": "Raman", "gruneisen_parameter": 1.3, "slope_cm-1_per_GPa": 2.0, "kinetic_energy_and_motion": "Sr 84%"}, {"frequency_cm-1": 158, "symmetry": "B1", "allowed_in": "Raman", "gruneisen_parameter": 1.5, "slope_cm-1_per_GPa": 2.5, "kinetic_energy_and_motion": "O 80%, Si 18%; turns Si₂O₇ groups"}, {"frequency_cm-1": 173, "symmetry": "A2", "allowed_in": "neither Raman nor infrared", "gruneisen_parameter": 0.29, "slope_cm-1_per_GPa": 0.5, "kinetic_energy_and_motion": "O 59%, Sr 24%, Si 18%; turns Si₂O₇ groups"}, {"frequency_cm-1": 178, "symmetry": "B2", "allowed_in": "Raman and infrared", "gruneisen_parameter": 1.21, "slope_cm-1_per_GPa": 2.2, "kinetic_energy_and_motion": "Sr 59%, Zn 23%"}, {"frequency_cm-1": 183, "symmetry": "E", "allowed_in": "Raman and infrared", "gruneisen_parameter": 0.61, "slope_cm-1_per_GPa": 1.1, "kinetic_energy_and_motion": "O 79%; bends Si₂O₇ groups"}, {"frequency_cm-1": 197, "symmetry": "E", "allowed_in": "Raman and infrared", "gruneisen_parameter": 1.34, "slope_cm-1_per_GPa": 2.7, "kinetic_energy_and_motion": "O 67%, Si 16%, Zn 16%"}, {"frequency_cm-1": 204, "symmetry": "A1", "allowed_in": "Raman", "gruneisen_parameter": 1.59, "slope_cm-1_per_GPa": 3.3, "kinetic_energy_and_motion": "O 60%, Si 34%; shifts Si₂O₇ groups"}, {"frequency_cm-1": 208, "symmetry": "E", "allowed_in": "Raman and infrared", "gruneisen_parameter": 2.18, "slope_cm-1_per_GPa": 4.7, "kinetic_energy_and_motion": "Sr 47%, O 42%"}, {"frequency_cm-1": 225, "symmetry": "B2", "allowed_in": "Raman and infrared", "gruneisen_parameter": 2.02, "slope_cm-1_per_GPa": 4.7, "kinetic_energy_and_motion": "Sr 46%, O 33%"}, {"frequency_cm-1": 247, "symmetry": "A1", "allowed_in": "Raman", "gruneisen_parameter": 1.53, "slope_cm-1_per_GPa": 3.9, "kinetic_energy_and_motion": "O 82%; bends Si₂O₇ groups"}, {"frequency_cm-1": 252, "symmetry": "A2", "allowed_in": "neither Raman nor infrared", "gruneisen_parameter": 1.04, "slope_cm-1_per_GPa": 2.7, "kinetic_energy_and_motion": "O 99%; bends Si₂O₇ groups"}, {"frequency_cm-1": 258, "symmetry": "E", "allowed_in": "Raman and infrared", "gruneisen_parameter": 1.11, "slope_cm-1_per_GPa": 2.9, "kinetic_energy_and_motion": "Zn 47%, O 39%"}, {"frequency_cm-1": 264, "symmetry": "B2", "allowed_in": "Raman and infrared", "gruneisen_parameter": 1.22, "slope_cm-1_per_GPa": 3.3, "kinetic_energy_and_motion": "O 87%; bends Si₂O₇ groups"}, {"frequency_cm-1": 268, "symmetry": "B1", "allowed_in": "Raman", "gruneisen_parameter": 0.98, "slope_cm-1_per_GPa": 2.7, "kinetic_energy_and_motion": "O 99%; bends Si₂O₇ groups"}, {"frequency_cm-1": 303, "symmetry": "A1", "allowed_in": "Raman", "gruneisen_parameter": 0.9, "slope_cm-1_per_GPa": 2.8, "kinetic_energy_and_motion": "O 94%; bends Si₂O₇ groups"}, {"frequency_cm-1": 314, "symmetry": "E", "allowed_in": "Raman and infrared", "gruneisen_parameter": 0.97, "slope_cm-1_per_GPa": 3.1, "kinetic_energy_and_motion": "O 84%; bends Si₂O₇ groups"}, {"frequency_cm-1": 330, "symmetry": "E", "allowed_in": "Raman and infrared", "gruneisen_parameter": 0.8, "slope_cm-1_per_GPa": 2.7, "kinetic_energy_and_motion": "O 82%; bends Si₂O₇ groups"}, {"frequency_cm-1": 354, "symmetry": "B2", "allowed_in": "Raman and infrared", "gruneisen_parameter": 0.91, "slope_cm-1_per_GPa": 3.3, "kinetic_energy_and_motion": "O 80%, Si 17%; bends Si₂O₇ groups"}, {"frequency_cm-1": 414, "symmetry": "B1", "allowed_in": "Raman", "gruneisen_parameter": 1.41, "slope_cm-1_per_GPa": 6.0, "kinetic_energy_and_motion": "O 91%; bends Si₂O₇ groups"}, {"frequency_cm-1": 443, "symmetry": "A2", "allowed_in": "neither Raman nor infrared", "gruneisen_parameter": 0.3, "slope_cm-1_per_GPa": 1.3, "kinetic_energy_and_motion": "O 62%, Si 37%; bends Si₂O₇ groups"}, {"frequency_cm-1": 443, "symmetry": "E", "allowed_in": "Raman and infrared", "gruneisen_parameter": 0.88, "slope_cm-1_per_GPa": 4.0, "kinetic_energy_and_motion": "O 83%; bends Si₂O₇ groups"}, {"frequency_cm-1": 444, "symmetry": "B1", "allowed_in": "Raman", "gruneisen_parameter": 0.49, "slope_cm-1_per_GPa": 2.2, "kinetic_energy_and_motion": "O 58%, Si 39%; bends Si₂O₇ groups"}, {"frequency_cm-1": 464, "symmetry": "B2", "allowed_in": "Raman and infrared", "gruneisen_parameter": 0.82, "slope_cm-1_per_GPa": 3.9, "kinetic_energy_and_motion": "O 96%; bends Si₂O₇ groups"}, {"frequency_cm-1": 471, "symmetry": "A1", "allowed_in": "Raman", "gruneisen_parameter": 0.66, "slope_cm-1_per_GPa": 3.2, "kinetic_energy_and_motion": "O 97%; bends Si₂O₇ groups"}, {"frequency_cm-1": 474, "symmetry": "E", "allowed_in": "Raman and infrared", "gruneisen_parameter": 0.68, "slope_cm-1_per_GPa": 3.3, "kinetic_energy_and_motion": "O 68%, Si 27%; bends Si₂O₇ groups"}, {"frequency_cm-1": 478, "symmetry": "A2", "allowed_in": "neither Raman nor infrared", "gruneisen_parameter": 1.18, "slope_cm-1_per_GPa": 5.8, "kinetic_energy_and_motion": "O 98%; bends Si₂O₇ groups"}, {"frequency_cm-1": 527, "symmetry": "E", "allowed_in": "Raman and infrared", "gruneisen_parameter": 0.44, "slope_cm-1_per_GPa": 2.4, "kinetic_energy_and_motion": "O 77%, Si 20%; bends Si₂O₇ groups"}, {"frequency_cm-1": 569, "symmetry": "E", "allowed_in": "Raman and infrared", "gruneisen_parameter": 0.85, "slope_cm-1_per_GPa": 4.9, "kinetic_energy_and_motion": "O 80%, Si 15%; bends Si₂O₇ groups"}, {"frequency_cm-1": 588, "symmetry": "B2", "allowed_in": "Raman and infrared", "gruneisen_parameter": 0.63, "slope_cm-1_per_GPa": 3.8, "kinetic_energy_and_motion": "O 79%, Si 18%; bends Si₂O₇ groups"}, {"frequency_cm-1": 593, "symmetry": "A1", "allowed_in": "Raman", "gruneisen_parameter": 0.68, "slope_cm-1_per_GPa": 4.1, "kinetic_energy_and_motion": "O 72%, Si 28%; bends Si₂O₇ groups"}, {"frequency_cm-1": 647, "symmetry": "A1", "allowed_in": "Raman", "gruneisen_parameter": 0.53, "slope_cm-1_per_GPa": 3.5, "kinetic_energy_and_motion": "Si 51%, O 49%; stretches Si–O symmetrically"}, {"frequency_cm-1": 662, "symmetry": "B2", "allowed_in": "Raman and infrared", "gruneisen_parameter": 0.55, "slope_cm-1_per_GPa": 3.8, "kinetic_energy_and_motion": "Si 52%, O 48%; stretches Si–O symmetrically"}, {"frequency_cm-1": 828, "symmetry": "E", "allowed_in": "Raman and infrared", "gruneisen_parameter": 0.52, "slope_cm-1_per_GPa": 4.5, "kinetic_energy_and_motion": "O 87%; stretches Si–O"}, {"frequency_cm-1": 896, "symmetry": "B2", "allowed_in": "Raman and infrared", "gruneisen_parameter": 0.45, "slope_cm-1_per_GPa": 4.1, "kinetic_energy_and_motion": "O 77%, Si 23%; stretches Si–O symmetrically"}, {"frequency_cm-1": 898, "symmetry": "B1", "allowed_in": "Raman", "gruneisen_parameter": 0.55, "slope_cm-1_per_GPa": 5.1, "kinetic_energy_and_motion": "O 60%, Si 40%; stretches Si–O antisymmetrically"}, {"frequency_cm-1": 899, "symmetry": "A1", "allowed_in": "Raman", "gruneisen_parameter": 0.44, "slope_cm-1_per_GPa": 4.0, "kinetic_energy_and_motion": "O 80%, Si 20%; stretches Si–O symmetrically"}, {"frequency_cm-1": 900, "symmetry": "E", "allowed_in": "Raman and infrared", "gruneisen_parameter": 0.51, "slope_cm-1_per_GPa": 4.8, "kinetic_energy_and_motion": "O 56%, Si 44%; stretches Si–O antisymmetrically"}, {"frequency_cm-1": 971, "symmetry": "E", "allowed_in": "Raman and infrared", "gruneisen_parameter": 0.64, "slope_cm-1_per_GPa": 6.4, "kinetic_energy_and_motion": "O 68%, Si 32%; stretches Si–O antisymmetrically"}, {"frequency_cm-1": 977, "symmetry": "A2", "allowed_in": "neither Raman nor infrared", "gruneisen_parameter": 0.48, "slope_cm-1_per_GPa": 4.8, "kinetic_energy_and_motion": "O 60%, Si 40%; stretches Si–O antisymmetrically"}, {"frequency_cm-1": 998, "symmetry": "B2", "allowed_in": "Raman and infrared", "gruneisen_parameter": 0.53, "slope_cm-1_per_GPa": 5.4, "kinetic_energy_and_motion": "O 52%, Si 48%; stretches Si–O antisymmetrically"}, {"frequency_cm-1": 1001, "symmetry": "A1", "allowed_in": "Raman", "gruneisen_parameter": 0.53, "slope_cm-1_per_GPa": 5.5, "kinetic_energy_and_motion": "O 54%, Si 45%; stretches Si–O antisymmetrically"}, {"frequency_cm-1": 1008, "symmetry": "E", "allowed_in": "Raman and infrared", "gruneisen_parameter": 0.76, "slope_cm-1_per_GPa": 7.8, "kinetic_energy_and_motion": "O 73%, Si 27%; stretches Si–O antisymmetrically"}], "bulk_modulus_GPa": 98, "percent_change_of_axes_for_1_percent_of_volume": {"a": 0.3, "c": 0.39}}, "ground_state": {"method": "r²SCAN", "program": "dft", "energy_above_hull_meV_per_atom": 0, "magnetic_order": "none"}, "notes_on_the_results": {"notes": ["A separate calculation of its harmonic spectrum, by frozen waves, found no imaginary mode at its own wavevectors."]}, "run_times": {"this_property": ["r²SCAN relaxation in a fixed cell, 5 runs (24 atoms, 175 k-points): from 15 s (2 steps) to 27 s (5 steps) on 16 vCPUs (AMD EPYC), summing to 1.7 min.", "r²SCAN DFPT Γ-point phonons with their ground state, 3 runs (24 atoms, 24 k-points): 39 to 42 s each on 16 vCPUs (AMD EPYC), summing to 2.0 min.", "Together these used 60 vCPU-minutes."]}}